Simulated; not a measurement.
{"formula": "Fe2InO4", "space_group": "C2/m", "property": "relaxed structure and formation energy", "method": {"name": "r²SCAN+U (U = 2.5 eV on Fe)", "program": "dft", "known_error": "On oxides and halides with a U in our tests, it missed measured formation enthalpies by 0.03 eV per atom and volumes by 1% on average. Its competing phases and elements may have used any of our builds. Put on one zero, their energies agreed within 0.13 meV per atom in nine of ten, but about one magnetic run in fifty ended in another state."}, "notes": ["A learned potential took the relaxation's first steps, and DFT finished it. No distortion of lower symmetry was looked for, except any that an order of spins or orbitals brings, so the crystal may be unstable against one.", "The hull is built from a list of measured and predicted phases of these elements, in the same method. Most of those were relaxed by a learned potential and then loosely by DFT, which in a few left the potential's cell as it was.", "The energies of the metals with a U, and of O₂, F₂ and Cl₂, each have a shift that is fitted to measured formation enthalpies.", "The states at the Fermi level are averaged over about 0.1 eV.", "A label such as O1 counts that element's sites, in the structure's order.", "The formation energy is relative to Fe's fitted energy, tetragonal In and O₂'s fitted energy.", "r²SCAN+U can choose the wrong magnetic order, or give one to a crystal that really has none.", "With a U, an order of the d orbitals can distort a crystal far more than it really does."], "caution": "Some of these results are doubtful; see the notes after them.", "values": {"formation_energy_eV_per_atom": -1.674, "energy_above_hull_meV_per_atom": 49, "band_gap_eV": 0.0, "states_at_fermi_level_per_eV_per_atom": 0.13, "unenhanced_sommerfeld_coefficient_mJ_per_K2_per_mol_of_atoms": 0.3, "density_g_per_cm3": 5.72, "volume_Å3_per_atom": 12.04, "magnetic_order": "antiferromagnetic", "kind_of_order_is_decided_in_this_method": true, "net_moment_μB_per_formula_unit": 0.0, "dimensions_of_bonding": 3, "is_polar": false, "nearest_neighbours_Å": {"Fe–O": 1.96, "In–O": 2.21}, "neighbours": {"Fe": "5 O at 1.96 to 2.21 Å [FeO₅ trigonal bipyramid]", "In": "6 O at 2.21 Å [InO₆ octahedron, angles 80 to 100°]", "O1": "4 Fe (2 at 1.96, 1 at 1.98 and 1 at 2.21 Å)", "O2": "1 Fe at 1.99 Å and 3 In at 2.21 Å"}, "shortest_distances_of_other_pairs_Å": {"Fe–Fe": 3.15, "In–In": 3.37, "Fe–In": 3.58}, "lowest_mixture_of_other_formulas": [{"formula": "Fe3O4", "space_group": "Imma", "share_of_atoms": 0.625, "formation_energy_eV_per_atom": -1.65, "structure_is_from": "the Materials Project"}, {"formula": "In2O3", "space_group": "Ia-3", "share_of_atoms": 0.357, "formation_energy_eV_per_atom": -1.94, "structure_is_from": "the Materials Project"}, {"formula": "Fe", "share_of_atoms": 0.018}], "energy_above_that_mixture_meV_per_atom": 49}, "structure": {"cell": {"a": 5.824, "b": 3.383, "c": 8.745, "beta": 101.99}, "sites": [["Fe", "4i", 0.2153, 0, 0.6455], ["In", "2a", 0, 0, 0], ["O", "4i", 0.1306, 0, 0.3872], ["O", "4i", 0.2961, 0, 0.8783]], "relaxed_in": "r²SCAN+U (U = 2.5 eV on Fe)", "before_relaxation": {"source": "a calculated one from the Materials Project", "space_group": "R-3m", "cell": {"a": 3.402, "c": 26.077}, "sites": [["Fe", "6c", 0, 0, 0.2149], ["In", "3a", 0, 0, 0], ["O", "6c", 0, 0, 0.1294], ["O", "6c", 0, 0, 0.2922]]}}, "notes_on_the_results": {"notes": ["The crystal's relaxation began in space group R-3m with 7 atoms in the primitive cell, and didn't keep that symmetry.", "Through its 5 O, Fe shares edges with 3 Fe, and corners with 6 Fe (Fe–O–Fe 118 to 119°) and 3 In. Through its 6 O, In shares edges with 6 In, and corners with 6 Fe.", "No other structure of this formula was found to lie lower.", "The lowest calculated mixture of competing phases rests on the fitted energy of Fe, with which that metal's compounds are usually off by 0.1 eV for each of its atoms, and seldom by over 0.3. Alloys and other metal-rich compounds of Fe are left out in r²SCAN+U, and one of them might lower the mixture.", "Occupations of the d shells' natural orbitals, out of 1 for each spin, with U = 2.5 eV on Fe: Fe, majority 1.00 × 2, 0.99 × 3 and minority 0.61, 0.19, 0.12, 0.06 × 2.", "The electrons with a U may settle in several states, and this is the lowest that a search found in this cell. The orbitals with a U have less symmetry than the starting structure, and the atoms were free to follow.", "Its electrons could fill whole bands, but these overlap the next by at least 1.54 eV.", "The crystal comes out as a metal with its U, which suits insulators: a U favours moments, and an order of charges or orbitals that would open a gap can be missed."]}, "run_times": {"relaxation_and_ground_state": ["r²SCAN+U single point, 2 runs (7 atoms, spin-polarised): 36 s (121 k-points) and 76 s (120 k-points) on 4 vCPUs (AMD EPYC).", "r²SCAN+U single point (28 atoms, 96 k-points, spin-polarised, light settings): 2.6 min on 16 vCPUs (AMD EPYC).", "r²SCAN+U search for the lowest filling of the orbitals, 3 runs (spin-polarised, light settings): from 64 s (7 atoms, 49 k-points) to 71 s (14 atoms, 25 k-points) on 4 vCPUs (AMD EPYC), summing to 3.4 min.", "r²SCAN+U single point, 13 runs: from 8 s (14 atoms, 36 k-points, spin-polarised, light settings) to 17 s (7 atoms, 300 k-points, spin-polarised, light settings) on 4 vCPUs (AMD EPYC), summing to 2.8 min.", "r²SCAN+U single point, 16 runs (spin-polarised): from 7 s (14 atoms, 150 k-points, light settings) to 50 s (14 atoms, 576 k-points) on 16 vCPUs (AMD EPYC), summing to 4.6 min.", "r²SCAN+U relaxation, 8 runs (spin-polarised): from 12 s (7 atoms, 578 k-points, 5 steps) to 66 s (14 atoms, 264 k-points, 10 steps) on 16 vCPUs (AMD EPYC), summing to 4.9 min.", "r²SCAN+U single point with band energies (14 atoms, 576 k-points, bands at 341 k-points, spin-polarised): 45 s on 16 vCPUs (AMD EPYC).", "Together these used 4.0 vCPU-hours."]}}